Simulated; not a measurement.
{"material": "Ni₃Sn with Cu on 4 of 18 Ni sites and Sb on 2 of 6 Sn sites", "family": "alloyed compounds of solder joints and wire bonds", "design": {"compound": "Ni3Sn", "pad_additive": "Cu", "pad_percent": 20, "solder_additive": "Sb", "solder_percent": 40}, "formula": "Ni7Cu2Sn2Sb", "started_from": "a measured structure of the plain compound (Lyubimtsev et al., Journal of Alloys and Compounds 340, 167, 2002; Crystallography Open Database 1534846)", "space_group_of_that_start": "P6_3/mmc", "method": "r²SCAN, at 0 K, with the cell and atoms relaxed and without spin–orbit coupling", "check_against_measurements": {"summary": "For plain compounds the change of volume passed its check against diffraction, where differences between two missed by 1.6 percentage points (root mean square, 106 crystals), or 2.1 for those of Fe and Co (19). So did an additive's effect on it in alloys without Fe or Co, missing by 0.8 in 10 series. The heat was compared with calorimetry on 52 crystals, and on 11 additions, whose effects it missed by 3.7 kJ for each mole of atoms, against a bar of 2.5, and the energy above rivals is unchecked.", "properties": {"change of volume": {"bar": "missed, with an error in an additive's effect of 1.01 percentage points in alloys with Fe or Co, the only ones that missed, against a bar of 1 and 1.7 for predicting no change", "least_change_taken_as_resolved": "2.2 percentage points"}, "heat of reaction": {"bar": "missed, with an error in a change of 11 kJ for each mole of atoms, against a bar of 8 and 27 for predicting no change", "least_change_taken_as_resolved": "11.1 kJ/mol of atoms"}}}, "warnings": "The compound is in the lowest of the ordered structures that were tried, which isn't always the one that is known, and it may form only when hot or under pressure. Most measured compounds of Cu, Ni, Fe and Co give out more heat than is calculated, so a positive heat needn't mean that one doesn't form. The rivals are the elements and a list of binary compounds, calculated in the same way, with no solid solutions or ternary compounds. Phonons aren't tested.", "volume_change_on_forming_from_the_solid_elements_percent": -16.0, "heat_of_formation_kJ_per_mole_of_atoms": -9.99, "energy_above_its_rivals_kJ_per_mole_of_atoms": 4.79, "rivals_lowest_mixture_by_shares_of_the_atoms": {"Ni": 0.25, "Cu": 0.167, "Ni3Sn2": 0.417, "NiSb": 0.167}, "largest_move_of_an_atom_on_relaxing_angstrom": 0.14, "largest_strain_of_the_cells_shape_percent": 0.8, "passes_the_test_of_stability": true, "test_of_stability": "On relaxing, no atom moves by over 0.6 Å and the cell's shape strains by at most 12%. The crystal also lies at most 5 kJ for each mole of atoms above its rivals, or, if the compound without additives already lies above its own rivals, at most 5 kJ more than that.", "volume_cubic_angstrom_per_atom": 12.826, "density_g_per_cm3": 9.679, "structure_before_relaxing": {"cell_angstrom": [[6.7742, 0.0, 0.0], [0.5908, 6.7484, 0.0], [0.5908, 0.5414, 6.7266]], "symbols": ["Cu", "Cu", "Ni", "Ni", "Ni", "Ni", "Sn", "Sn", "Cu", "Ni", "Ni", "Ni", "Ni", "Ni", "Sn", "Sb", "Ni", "Cu", "Ni", "Ni", "Ni", "Ni", "Sb", "Sn"], "fractional_positions": [[0.0892, 0.25, 0.4108], [0.9108, 0.75, 0.5892], [0.25587, 0.57747, 0.41667], [0.74413, 0.42253, 0.58333], [0.91667, 0.07747, 0.75587], [0.08333, 0.92253, 0.24413], [0.25, 0.91667, 0.58333], [0.75, 0.08333, 0.41667], [0.75587, 0.91667, 0.07747], [0.57747, 0.41667, 0.25587], [0.92253, 0.24413, 0.08333], [0.4108, 0.0892, 0.25], [0.58333, 0.74413, 0.42253], [0.75, 0.5892, 0.9108], [0.91667, 0.58333, 0.25], [0.41667, 0.75, 0.08333], [0.42253, 0.58333, 0.74413], [0.24413, 0.08333, 0.92253], [0.5892, 0.9108, 0.75], [0.07747, 0.75587, 0.91667], [0.25, 0.4108, 0.0892], [0.41667, 0.25587, 0.57747], [0.58333, 0.25, 0.91667], [0.08333, 0.41667, 0.75]]}, "structure_after_relaxing": {"cell_angstrom": [[6.776, -0.0085, 0.0333], [0.5825, 6.7816, -0.014], [0.6233, 0.5265, 6.7]], "symbols": ["Cu", "Cu", "Ni", "Ni", "Ni", "Ni", "Sn", "Sn", "Cu", "Ni", "Ni", "Ni", "Ni", "Ni", "Sn", "Sb", "Ni", "Cu", "Ni", "Ni", "Ni", "Ni", "Sb", "Sn"], "fractional_positions": [[0.10234, 0.24667, 0.39882], [0.89766, 0.75333, 0.60118], [0.25468, 0.57532, 0.41926], [0.74532, 0.42468, 0.58074], [0.92161, 0.08369, 0.74413], [0.07839, 0.91631, 0.25587], [0.2568, 0.91342, 0.58215], [0.7432, 0.08658, 0.41785], [0.77303, 0.91675, 0.06358], [0.57525, 0.41473, 0.25688], [0.91243, 0.24805, 0.08437], [0.41902, 0.08127, 0.24062], [0.58585, 0.74372, 0.4197], [0.74625, 0.58924, 0.91573], [0.91816, 0.57989, 0.24819], [0.41462, 0.74269, 0.08909], [0.42475, 0.58527, 0.74312], [0.22697, 0.08325, 0.93642], [0.58098, 0.91873, 0.75938], [0.08757, 0.75195, 0.91563], [0.25375, 0.41076, 0.08427], [0.41415, 0.25628, 0.5803], [0.58538, 0.25731, 0.91091], [0.08184, 0.42011, 0.75181]]}, "additives_sites": "One ordered arrangement, the lowest that the learned potential PET-MAD found on relaxing candidates. It also gave the starting volume.", "run_times": ["search of arrangements with the learned potential PET-MAD (24 atoms): 83 s on 16 vCPUs (AMD EPYC).", "r²SCAN relaxation of the cell, 2 runs (24 atoms): 333 to 792 s each on 16 vCPUs (AMD EPYC).", "r²SCAN bands in the DFT code (24 atoms): 259 s on 16 vCPUs (AMD EPYC)."]}